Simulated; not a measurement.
{"formula": "FrPaCl6", "space_group": "R-3m", "property": "band gap under pressure", "method": {"name": "r²SCAN+rVV10, from cells of slightly less and more volume with the shape and atoms relaxed, at 0 K", "program": "dft", "known_error": "In our tests of r²SCAN on nine mostly stiff crystals without moments, the gap's dE/d ln V was on average 1.0 eV from the measured one and its dE/dP 7 meV per GPa, though a soft crystal's error per GPa can be many times that."}, "notes": ["The slopes leave out spin–orbit coupling, which can change them.", "The remaining notes are on the crystal's structure and ground state.", "Nearly all the compounds of Fr from which the hull is built are copies of like elements' compounds, so a missing competing phase is likelier than usual.", "Few compounds of Pa have been made, so a missing competing phase is likelier than usual.", "Where empty 5f levels set the gap, that in r²SCAN+rVV10 can be far narrower than a hybrid functional's, and we haven't tested it against measurement.", "With spin–orbit coupling a gap in r²SCAN+rVV10 is usually too narrow, so it needn't be nearer the real one than the gap without."], "caution": "Some of these results are doubtful; see the notes after them.", "values": {"gap_slope_with_pressure_meV_per_GPa": -30.1, "gap_slope_with_log_volume_eV": 0.38, "least_direct_gap_slope_with_log_volume_eV": 0.38, "hydrostatic_bulk_modulus_GPa": 12.7}, "structure": {"cell": {"a": 7.066, "c": 19.348}, "sites": [["Fr", "3a", 0, 0, 0], ["Pa", "3b", 0, 0, 0.5], ["Cl", "18h", 0.1693, 0.8307, 0.4235]], "relaxed_in": "r²SCAN+rVV10", "starting_structure": "a guess, made by putting other elements into another crystal's structure, with its cell estimated from like compounds, by learned potentials and a fit to DFT's volumes"}, "ground_state": {"method": "r²SCAN+rVV10", "program": "dft", "energy_above_hull_meV_per_atom": 0, "band_gap_eV": 2.85, "band_gap_with_spin_orbit_eV": 2.7, "magnetic_order": "none"}, "notes_on_the_results": {"notes": ["With 2% less and more volume (steps of 0.02 in ln V), and the shape and atoms relaxed, the pressure changes by +0.27 and −0.23 GPa, which is a bulk modulus of 12.7 GPa. Each 1% of volume changes a by 0.31% and c by 0.37%.", "The r²SCAN+rVV10 gap changes by −7 meV when squeezed and by +8 meV when stretched, so dE/d ln V is 0.38 eV and dE/dP is −30.1 meV per GPa.", "The gap stays direct, so the least direct gap has nearly the same slope.", "Its elastic constants didn't settle whether the structure is mechanically stable, and these results are for it with its symmetry kept.", "A slope of under 1 eV in the volume is within the method's error, so even its sign is unsure."]}, "run_times": {"this_property": ["r²SCAN+rVV10 relaxation in a fixed cell, 5 runs (8 atoms, 162 k-points): from 18 s (1 step) to 58 s (5 steps) on 16 vCPUs (Intel Xeon), summing to 2.8 min.", "r²SCAN+rVV10 single point with band energies, 3 runs (8 atoms, 50 k-points, bands at 13 k-points): 44 to 45 s each on 4 vCPUs (Intel Xeon), summing to 2.2 min.", "Together these used 54 vCPU-minutes."]}}